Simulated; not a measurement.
{"series": "Binding of NH₂OH, to give Pt(II) with n × hydroxylamine, at a net charge of +2", "what_changes": "the number of ligands, n", "about": "These values are gathered from the members' own records, and the series may have further members that aren't given here. A pair of members is compared in the methods that have both. The methods disagree on it if two put it in opposite orders, each by more than any stated margin, and it's otherwise too close to tell if one is within that margin. Signs are counted likewise. A percentage is null where the mean size is within the margin. Agreement between methods doesn't show that they're right.", "quantities": [{"quantity": "log₁₀ K of binding, with 12 outer waters", "methods_and_checks": ["Single points in def2-TZVPD and SMD water, with any CCSD(T) in a local approximation (DLPNO) and near its basis limit, on B3LYP-D4's structures and vibrations of the lowest forms that a learned potential proposed, at 25 °C. Any CCSD(T) has ωB97M-V's outer waters. All methods share their arrangements, which scatter by about 6 kJ/mol a solute, so small differences between members may be chance. Against 553 binding constants that were measured, or follow from measured constants, ωB97M-V's values with 12 outer waters were 2.5 powers of ten off on average (50% of their mean size), with a mean error of +1.8. The other methods' average misses were: PBE0-D3(BJ) 3.3, r²SCAN-D4 2.9, CCSD(T) 2.5 (on 131). Between like-charged cases that differ only in the ion or the ligand, the 2741 changes were off by 67% of their measured mean size, and 92% of the 1754 of a power of ten or more had the right sign. Within one oxidation state, the 2708 changes were off by 67% of their measured mean size, and 92% of the 1736 of a power of ten or more had the right sign. The check of ωB97M-V, whose marks were 2 powers of ten, 50% and 85%, was missed."], "members": [{"member": "n = 1", "note": "[Pt(H₂O)₄]²⁺ + NH₂OH ⇌ [Pt(NH₂OH)(H₂O)₃]²⁺ + H₂O.", "ωB97M-V": 11.6, "PBE0-D3(BJ)": 13.4, "r²SCAN-D4": 13.1, "CCSD(T)": 12.7}, {"member": "n = 2", "note": "[Pt(NH₂OH)(H₂O)₃]²⁺ + NH₂OH ⇌ [Pt(NH₂OH)₂(H₂O)₂]²⁺ + H₂O.", "ωB97M-V": 9.0, "PBE0-D3(BJ)": 9.9, "r²SCAN-D4": 9.6, "CCSD(T)": 10.3}], "agreement": {"margin": 0.5, "all methods": {"on_each_member's_sign": {"agree": 2, "disagree": 0}, "on_each_pair's_order": {"agree": 1, "disagree": 0}}, "PBE0-D3(BJ) against ωB97M-V": {"on_each_member's_sign": {"agree": 2, "disagree": 0}, "on_each_pair's_order": {"agree": 1, "disagree": 0}, "mean_difference": 1.35, "mean_absolute_difference_as_percent_of_the_mean_size": 13.1, "mean_absolute_difference_in_changes_between_members_as_percent_of_their_mean_size": 34.6}, "r²SCAN-D4 against ωB97M-V": {"on_each_member's_sign": {"agree": 2, "disagree": 0}, "on_each_pair's_order": {"agree": 1, "disagree": 0}, "mean_difference": 1.05, "mean_absolute_difference_as_percent_of_the_mean_size": 10.2, "mean_absolute_difference_in_changes_between_members_as_percent_of_their_mean_size": 34.6}, "CCSD(T) against ωB97M-V": {"on_each_member's_sign": {"agree": 2, "disagree": 0}, "on_each_pair's_order": {"agree": 1, "disagree": 0}, "mean_difference": 1.2, "mean_absolute_difference_as_percent_of_the_mean_size": 11.7, "mean_absolute_difference_in_changes_between_members_as_percent_of_their_mean_size": 7.7}}}, {"quantity": "log₁₀ K of binding, with no outer waters", "methods_and_checks": ["Single points in def2-TZVPD and SMD water, with any CCSD(T) in a local approximation (DLPNO) and near its basis limit, on B3LYP-D4's structures and vibrations of the lowest forms that a learned potential proposed, at 25 °C. Each species' form was chosen by ωB97M-V, allowing for outer waters, and so needn't be its lowest without them, or in another method. Against 553 binding constants that were measured, or follow from measured constants, ωB97M-V's values with no outer waters were 9.3 powers of ten off on average (185% of their mean size), with a mean error of +9.3. The other methods' average misses were: PBE0-D3(BJ) 10.0, r²SCAN-D4 10.1, LC-ωPBE-D3(BJ) 10.4, CCSD(T) 9.1 (on 188). Between like-charged cases that differ only in the ion or the ligand, the 2741 changes were off by 121% of their measured mean size, and 93% of the 1754 of a power of ten or more had the right sign. Within one oxidation state, the 2708 changes were off by 120% of their measured mean size, and 93% of the 1736 of a power of ten or more had the right sign. The check of ωB97M-V, whose marks were 2 powers of ten, 50% and 85%, was missed."], "members": [{"member": "n = 1", "note": "[Pt(H₂O)₄]²⁺ + NH₂OH ⇌ [Pt(NH₂OH)(H₂O)₃]²⁺ + H₂O.", "ωB97M-V": 13.2, "PBE0-D3(BJ)": 15.1, "r²SCAN-D4": 15.5, "LC-ωPBE-D3(BJ)": 14.0, "CCSD(T)": 14.3}, {"member": "n = 2", "note": "[Pt(NH₂OH)(H₂O)₃]²⁺ + NH₂OH ⇌ [Pt(NH₂OH)₂(H₂O)₂]²⁺ + H₂O.", "ωB97M-V": 12.0, "PBE0-D3(BJ)": 13.4, "r²SCAN-D4": 13.4, "LC-ωPBE-D3(BJ)": 12.8, "CCSD(T)": 13.3}], "agreement": {"margin": 0.5, "all methods": {"on_each_member's_sign": {"agree": 2, "disagree": 0}, "on_each_pair's_order": {"agree": 1, "disagree": 0}}, "PBE0-D3(BJ) against ωB97M-V": {"on_each_member's_sign": {"agree": 2, "disagree": 0}, "on_each_pair's_order": {"agree": 1, "disagree": 0}, "mean_difference": 1.65, "mean_absolute_difference_as_percent_of_the_mean_size": 13.1, "mean_absolute_difference_in_changes_between_members_as_percent_of_their_mean_size": 41.7}, "r²SCAN-D4 against ωB97M-V": {"on_each_member's_sign": {"agree": 2, "disagree": 0}, "on_each_pair's_order": {"agree": 1, "disagree": 0}, "mean_difference": 1.85, "mean_absolute_difference_as_percent_of_the_mean_size": 14.7, "mean_absolute_difference_in_changes_between_members_as_percent_of_their_mean_size": 75.0}, "LC-ωPBE-D3(BJ) against ωB97M-V": {"on_each_member's_sign": {"agree": 2, "disagree": 0}, "on_each_pair's_order": {"agree": 1, "disagree": 0}, "mean_difference": 0.8, "mean_absolute_difference_as_percent_of_the_mean_size": 6.3, "mean_absolute_difference_in_changes_between_members_as_percent_of_their_mean_size": 0.0}, "CCSD(T) against ωB97M-V": {"on_each_member's_sign": {"agree": 2, "disagree": 0}, "on_each_pair's_order": {"agree": 1, "disagree": 0}, "mean_difference": 1.2, "mean_absolute_difference_as_percent_of_the_mean_size": 9.5, "mean_absolute_difference_in_changes_between_members_as_percent_of_their_mean_size": 16.7}}}, {"quantity": "the product's shortest bond from the centre to that ligand, in Å", "methods_and_checks": ["B3LYP-D4 in C-PCM water, with no outer waters. Each species' form was chosen by ωB97M-V, allowing for outer waters, and so needn't be its lowest without them, or in another method."], "members": [{"member": "n = 1", "note": "In [Pt(NH₂OH)(H₂O)₃]²⁺.", "B3LYP-D4": 2.014}, {"member": "n = 2", "note": "In [Pt(NH₂OH)₂(H₂O)₂]²⁺.", "B3LYP-D4": 2.021}]}]}